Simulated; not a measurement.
{"formula": "ScHf2Fe3", "space_group": "P4/mmm", "property": "surface energy and work function", "of": {"face": "(1 0 0)", "terminations": ["3 Fe, with ScHf2 at 1.56 Å beneath it as cut", "ScHf2, with 3 Fe at 1.56 Å beneath it as cut"]}, "method": {"name": "r²SCAN on a slab", "program": "dft", "known_error": "In our r²SCAN tests, work functions were 0.2 eV too low on average and up to 0.7 (37 faces of 16 crystals), and five elements' mean surface energies within 21% of measurement; compounds' are untested."}, "notes": ["The slab has no spin, so any moment that Fe would take up at the face is left out.", "The surface stress is rough: in our test on one face of a metal, it went from 0.8 to 1.9 N/m with the mesh and the thickness.", "The slab's two sides differ, so its energy and stress are their means, and any pair of numbers is in the order of the terminations.", "The slab is bare and stoichiometric. A learned potential (PET-OMat) chose its cut and starting positions, from which r²SCAN relaxed it, with its middle held. A reconstruction may have been missed, and no other thickness was tried.", "The values leave out spin–orbit coupling.", "The remaining notes are on the crystal's structure and ground state.", "r²SCAN puts the magnetic metals Cr, Fe and Co too low in energy beside many of their compounds, so one that has been made can seem unstable, most of all where that element is among its competing phases."], "structure": {"cell": {"a": 3.111, "c": 9.35}, "sites": [["Sc", "1a", 0, 0, 0], ["Hf", "2g", 0, 0, 0.331], ["Fe", "1d", 0.5, 0.5, 0.5], ["Fe", "2h", 0.5, 0.5, 0.1732]], "relaxed_in": "r²SCAN", "starting_structure": "a calculated one from the Alexandria database", "slab": {"atoms": 30, "thickness_A": 15.6, "surface_cell": {"a": 3.11, "b": 9.35, "gamma": 90.0}}}, "values": {"mean_surface_energy_J_per_m2": 2.96, "work_function_eV": [3.88, 3.92], "mean_tensile_surface_stress_averaged_over_directions_N_per_m": 1.1, "outer_atoms_move_out_from_slab_middle_A": [{"Fe": -0.19}, {"Sc": -0.02, "Hf": -0.07}]}, "ground_state": {"method": "r²SCAN", "program": "dft", "energy_above_hull_meV_per_atom": 156, "magnetic_order": "none"}, "notes_on_the_results": {"notes": ["The cut breaks 27.5 Hf–Fe (2.65 to 2.71 Å), 13.7 Sc–Fe (2.73 Å), 10.3 Fe–Fe (3.11 Å), 6.9 Hf–Hf (3.11 Å) and 3.4 Sc–Sc (3.11 Å) bonds per nm², for the two new faces together.", "Another cut of this face gives 2.87 J/m²."]}, "run_times": {"this_property": ["The learned potential PET-OMat, first guess at the structure, which DFT may not use (6 atoms): 21 s on 4 vCPUs (Intel Xeon).", "The learned potential PET-OMat, screening and relaxations of candidate slabs, 3 runs (at most 112 atoms): from 55 s (1 face) to 4.5 min (14 faces) on 16 vCPUs (AMD EPYC), summing to 6.7 min.", "r²SCAN relaxation in a fixed cell, 4 runs (cell with vacuum): from 36 s (12 atoms, 144 k-points, 5 steps) to 3.7 min (30 atoms, 48 k-points, 7 steps) on 16 vCPUs (Intel Xeon), summing to 11 min.", "r²SCAN single point, 4 runs: from 34 s (6 atoms, 2,268 k-points) to 2.2 min (12 atoms, 324 k-points, cell with vacuum) on 4 vCPUs (Intel Xeon), summing to 5.5 min.", "r²SCAN single point, 4 runs: from 26 s (12 atoms, 1,134 k-points) to 3.0 min (30 atoms, 108 k-points, cell with vacuum) on 16 vCPUs (Intel Xeon), summing to 7.5 min.", "Together these used 7.0 vCPU-hours.", "These runs were for 4 cuts of its faces together."]}}